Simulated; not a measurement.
{"formula": "VMnRh6", "space_group": "P4/mmm", "property": "magnetic ground state among collinear orders", "method": {"name": "r²SCAN", "program": "dft", "known_error": "On metals of V to Ni other than oxides and halides in our tests, it told rightly whether a magnet has a net moment or is an antiferromagnet in 82 of 96, made strong magnets' net moments 14% too large on average, and gave moments to 13 of 22 that have no magnetic order. Its competing phases and elements may have used any of our builds. Put on one zero, their energies agreed within 0.13 meV per atom in nine of ten, but about one magnetic run in fifty ended in another state."}, "notes": ["The moments are spins alone, and a site's is that within a sphere whose radius is about 0.4 of its atom's shortest bond.", "A label such as Rh2 counts that element's sites, in the structure's order.", "Plain r²SCAN's moments in the antiferromagnetic metals that we tested were about right where the measured ones are large, but 1 to 2 μB too high where those are about 2 μB or less. Plain r²SCAN also gives moments, small or large, to many metals that have no magnetic order."], "caution": "Some of these results are doubtful; see the notes after them.", "structure": {"cell": {"a": 3.787, "c": 7.579}, "sites": [["V", "1a", 0, 0, 0], ["Mn", "1b", 0, 0, 0.5], ["Rh", "1c", 0.5, 0.5, 0], ["Rh", "1d", 0.5, 0.5, 0.5], ["Rh", "4i", 0, 0.5, 0.2433]], "relaxed_in": "r²SCAN", "starting_structure": "a calculated one from the Alexandria database"}, "values": {"magnetic_order": "antiferromagnetic", "kind_of_order_is_decided_in_this_method": false, "net_moment_μB_per_formula_unit": 0.0, "site_moments_μB": {"Mn": [3.78, -3.78], "Rh2": [0.05, -0.05]}, "list_of_orders": [{"order": "the ground state's order (spins opposed in none of the Mn–Mn pairs at 3.79 Å and all at 7.58 Å)", "energy_meV_per_magnetic_atom": -0.5}, {"order": "parallel spins", "energy_meV_per_magnetic_atom": 0}, {"order": "spins opposed in none of the Mn–Mn pairs at 3.79 Å and half at 7.58 Å", "energy_meV_per_magnetic_atom": 0.1}, {"order": "spins opposed in 1/4 of the Mn–Mn pairs at 3.79 Å and all at 7.58 Å", "energy_meV_per_magnetic_atom": 24}, {"order": "spins opposed in all of the Mn–Mn pairs at 3.79 Å and all at 7.58 Å", "energy_meV_per_magnetic_atom": 49}]}, "ground_state": {"method": "r²SCAN", "program": "dft", "energy_above_hull_meV_per_atom": 0}, "notes_on_the_results": {"notes": ["By their coarse meshes of k-points, the list's energies can be several meV off.", "The magnetic order is undecided, since the lowest states are too close to rank with confidence. One of them has a net moment of 3.3 μB per formula unit, and the values are for another. Spins are parallel out to 5.36 Å, and opposed in 1/3 of the Mn–Mn pairs at 7.58 Å and in half at 8.47 Å. The spins form alternating (001) layers, 7.6 Å apart.", "This is the lowest state found from eight collinear starts. The list's distances and energies, per Mn, are from rougher runs with fewer k-points, on the structure relaxed from parallel spins. With the full k-points, and relaxed only where that promised a gain, this state lies 3.2 meV per Mn below parallel spins. Relaxing this order promised next to no gain, so its structure is the one to which the parallel start relaxed. The list leaves out further states, from +27 up."]}}